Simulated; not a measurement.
{"formula": "MnCrO4", "space_group": "P2/c", "property": "Bader charges", "method": {"name": "r²SCAN+U (U = 1.7 eV on Mn and 1 eV on Cr), with Bader's analysis of the density", "program": "our DFT code", "known_error": "In our tests on over 100 crystals, our DFT code's and VASP's mean charges of an element differed by 0.01 e in the median, and by about 0.3 e at most, in perchlorates, where our DFT code's match a calculation with all the electrons."}, "notes": ["A Bader charge is not an oxidation state: in a salt it's usually smaller, and in an alloy it also counts how the atoms share the space.", "Our own script averages the atoms' charges, and gives any maximum of the density on a bond between two like atoms of a non-metal or metalloid to those atoms.", "Electrons between the atoms, as in an electride, count as an atom's unless the density has a maximum there.", "The remaining notes are on the crystal's structure and ground state.", "r²SCAN+U can choose the wrong magnetic order, or give one to a crystal that really has none."], "caution": "The crystal's structure or ground state is in some doubt; see the notes after the results.", "structure": {"cell": {"a": 4.287, "b": 5.316, "c": 4.881, "beta": 89.3}, "sites": [["Mn", "2e", 0, 0.142, 0.25], ["Cr", "2f", 0.5, 0.6405, 0.25], ["O", "4g", 0.2345, 0.1144, 0.9191], ["O", "4g", 0.2622, 0.3873, 0.4172]], "relaxed_in": "r²SCAN+U (U = 1.7 eV on Mn and 1 eV on Cr)", "starting_structure": "a guess, made by putting other elements into another crystal's structure, and relaxing or resizing it with learned potentials"}, "values": {"mean_charges_e": {"Mn": 2.05, "Cr": 2.09, "O": -1.04}, "mean_basin_volumes_Å3": {"Mn": 6.7, "Cr": 6.7, "O": 10.6}}, "ground_state": {"method": "r²SCAN+U", "program": "our DFT code", "energy_above_hull_meV_per_atom": 46, "magnetic_order": "ferromagnetic"}, "notes_on_the_results": {"notes": ["The remaining notes are on the crystal's structure and ground state.", "The gap depends on the magnetic order: on the k-points of the final runs in r²SCAN+U, an order with opposed spins at +10.1 meV per Mn or Cr atom has a gap of about 0.4 eV, where the given order has none.", "The crystal comes out as a metal with its U, which suits insulators: a U favours moments, and an order of charges or orbitals that would open a gap can be missed."]}, "run_times": {"this_property": ["Our DFT code, r²SCAN+U single point with Bader charges (12 atoms, 864 k-points, spin-polarised): 43 s on 16 vCPUs (AMD EPYC)."]}}